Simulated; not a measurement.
{"formula": "PbS", "space_group": "Fm-3m", "property": "the elastic constants, and the bulk, shear and Young's moduli", "method": {"name": "small strains, starting from the crystal as relaxed in OFR2", "program": "VASP 6.6.1", "run_in": "OFR2", "as_run": ["VASP strained the relaxed crystal, in OFR2."], "in_general": "The cell is strained slightly along each independent direction, its atoms are relaxed, and the elastic constants are read from the stresses, in the ground state's own method and magnetic order. The moduli are Hill's means for a dense polycrystal at 0 K. They say how a perfect crystal gives at first, and nothing of when it yields or breaks. Our DFT code, VASP or ABINIT gives the forces and stresses, and our own scripts fit the constants to them. Outside our DFT code they also relax the atoms, and they correct VASP's stress for its cutoff."}, "notes": ["VASP strained the relaxed crystal, in OFR2."], "caution": "Some of these results are doubtful; see the notes after them.", "values": {"bulk_modulus_in_GPa": 61, "shear_modulus_in_GPa": 33, "Young's_modulus_in_GPa": 84}, "structure": {"cell": {"a": 5.912}, "sites": [["Pb", "4a", 0, 0, 0], ["S", "4b", 0.5, 0.5, 0.5]], "relaxed_in": "OFR2", "starting_structure": "a measured one from the Crystallography Open Database"}, "notes_on_the_results": {"notes": ["Elastic constants in GPa (atoms relaxed under strains of about 1%): C₁₁ = 150, C₁₂ = 17.2, C₄₄ = 19.7.", "A polycrystal, by Hill's mean: bulk modulus 61.5 GPa, shear modulus 32.9 GPa, Young's modulus 83.8 GPa, Poisson's ratio 0.27. The crystal is so anisotropic that the mean is only a rough guide, since Reuss's and Voigt's bounds put the shear modulus between 27.5 and 38.4 GPa."]}, "run_times": {"this_calculation": ["The learned potential PET-OMat, finite-difference Hessian to precondition DFT's relaxation, 2 runs (2 atoms): 1 s each on 4 vCPUs (AMD EPYC).", "VASP, OFR2 relaxation in a fixed cell for the elastic constants, 2 runs (2 atoms, 1,024 k-points, 1 step): 53 s each on 16 vCPUs (AMD EPYC).", "Together these used 28 vCPU-minutes."]}}